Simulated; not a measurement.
{"formula": "BaCuTaSe4", "space_group": "P2_1/m", "property": "electric field gradients and quadrupole couplings", "method": {"name": "r²SCAN+rVV10", "program": "dft", "known_error": "In our tests on 74 crystals, 83 quadrupole couplings of various elements lay typically 10% from the measured ones, and within 25% four times in five, though small ones can be far off."}, "notes": ["The gradients are for atoms at rest. Vzz is the tensor's principal value of largest size. A coupling is the size of eQVzz/h, for the isotope's tabulated quadrupole moment Q (Stone, IAEA, INDC(NDS)-0833, 2021). A site's number counts its element's sites in the structure's order.", "Spin–orbit coupling is left out, which can move the gradients at and beside Ta. In our tests it moved some heavy elements' by next to nothing, and Bi's in Bi₂Se₃ by over half.", "The remaining notes are on the crystal's structure and ground state.", "r²SCAN+rVV10 puts Cu's and Ag's filled d levels too high, so such a compound's gap is typically 0.6 to 1.1 eV too narrow, and can close."], "caution": "Some of these results are doubtful; see the notes after them.", "values": {"sites": {"Ba": {"Vzz_1e21_V_per_m2": 3.32, "asymmetry": 0.83, "isotope": "137Ba", "quadrupole_coupling_size_MHz": 18.9, "highest_NQR_line_MHz": 10.5}, "Cu": {"Vzz_1e21_V_per_m2": -2.18, "asymmetry": 0.13, "Vzz_axis": "at 23° to its shortest bond (to Se)", "isotope": "63Cu", "quadrupole_coupling_size_MHz": 11.6, "highest_NQR_line_MHz": 5.81}, "Ta": {"Vzz_1e21_V_per_m2": -11.0, "asymmetry": 0.37, "isotope": "181Ta", "quadrupole_coupling_size_MHz": 844, "highest_NQR_line_MHz": 178}, "Se1": {"Vzz_1e21_V_per_m2": 5.91, "asymmetry": 0.22}, "Se2": {"Vzz_1e21_V_per_m2": 12.9, "asymmetry": 0.28}, "Se3": {"Vzz_1e21_V_per_m2": 12.1, "asymmetry": 0.26}}}, "structure": {"cell": {"a": 5.617, "b": 7.402, "c": 9.653, "beta": 106.68}, "sites": [["Ba", "2e", 0.1692, 0.25, 0.3516], ["Cu", "2e", 0.1388, 0.25, 0.7855], ["Ta", "2e", 0.6388, 0.25, 0.7871], ["Se", "2e", 0.7805, 0.25, 0.5696], ["Se", "2e", 0.9886, 0.25, 0.9936], ["Se", "4f", 0.3945, 0.5147, 0.7861]], "relaxed_in": "r²SCAN+rVV10", "starting_structure": "a calculated one from the Alexandria database"}, "ground_state": {"method": "r²SCAN+rVV10", "program": "dft", "energy_above_hull_meV_per_atom": 77, "magnetic_order": "none"}, "notes_on_the_results": {"notes": ["By Löwdin's projections, Cu's d orbitals hold 9.73 electrons, and dxy + dx²−y² − (dxz + dyz)/2 − dz² is +0.02, with z along the axis of Vzz. These counts move charge from anions to cations, so they compare only between sites with like neighbours, and to about 0.03 electron. A positive imbalance makes Vzz more positive, but uneven p orbitals, which aren't counted, often outweigh it.", "Where the asymmetry is near 1, Vzz's sign and axis say little."]}, "run_times": {"this_property": ["r²SCAN+rVV10 single point with electric field gradients (14 atoms, 108 k-points): 18 s on 16 vCPUs (AMD EPYC).", "r²SCAN+rVV10 single point (14 atoms, 108 k-points): 26 s on 16 vCPUs (AMD EPYC).", "Together these used 12 vCPU-minutes."]}}